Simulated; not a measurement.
{"formula": "AlS", "space_group": "Pnnm", "property": "refractive index and optical absorption", "method": {"name": "r²SCAN by independent particles, moved to HSE06's gap, without excitons, local fields, phonons or spin–orbit coupling", "program": "dft", "known_error": "In our tests on 54 crystals with direct gaps over 1.2 eV, it missed the refractive index measured below the gap by 3% on average, while Abbe numbers were about a quarter too high, and absorption near the edge was often only half the measured."}, "notes": ["The onsets share the error of HSE06's gap. In our tests on 150 semiconductors to which it gave 1 to 4 eV, HSE06 missed the measured gap by 0.3 eV on average, and was up to about 1 eV too narrow in ionic ones.", "The remaining notes are on the crystal's structure and ground state.", "The gap in r²SCAN is typically 20 to 30% too narrow, by our tests."], "caution": "The crystal's structure or ground state is in some doubt; see the notes after the results.", "values": {"refractive_index_at_long_wavelengths": 2.3, "electronic_permittivity": 5.27, "refractive_index_at_589_nm": 2.44, "refractive_index_at_589_nm_by_polarisation": {"along a": 2.42, "along b": 2.44, "along c": 2.45}, "birefringence_at_long_wavelengths": 0.032, "birefringence_at_589_nm": 0.027, "abbe_number": null, "onset_of_direct_absorption_at_1_per_μm_eV": 2.74, "onset_above_band_gap_eV": 0.15, "onset_of_direct_absorption_at_10_per_μm_eV": 3.5, "direct_absorption_at_589_nm_per_μm": 0, "efficiency_of_an_ideal_solar_cell_0.5_μm_thick_by_direct_absorption_percent": 7.1}, "structure": {"cell": {"a": 5.538, "b": 9.232, "c": 3.627}, "sites": [["Al", "4g", 0.0867, 0.1302, 0], ["S", "4g", 0.1685, 0.6708, 0]], "relaxed_in": "r²SCAN", "starting_structure": "a calculated one from the Alexandria database"}, "ground_state": {"method": "r²SCAN", "program": "dft", "energy_above_hull_meV_per_atom": 63, "magnetic_order": "none"}, "notes_on_the_results": {"notes": ["Every transition is moved up by 0.49 eV, which makes the least direct gap 2.68 eV, as in HSE06. The band gap in HSE06 is 2.58 eV, and without phonons nothing is absorbed between the two.", "The transition across r²SCAN's least direct gap, at Γ, is allowed: its Kane energy 2|p|²/m is 1.41 eV, as a mean over polarisations (4.2 along a, 0.00 along b and 0.00 along c).", "Some polarisation reaches 1 per μm at 2.69 eV, and at 3.43 eV all of them do, a spread of 0.74 eV. By axis, it is first reached at 2.69 eV along a, 3.17 eV along b and 3.43 eV along c.", "Up to 10 eV, the mean ε₂, smoothed by 0.1 eV, has peaks of 3.7 at 3.7 eV, 7.2 at 5.2 eV and 9.4 at 6.8 eV.", "The mean index rises by 0.1347 from 656 to 486 nm, for an Abbe number of 10.7, which doesn't count, since the crystal absorbs at or near those wavelengths.", "Sunlight (AM1.5G) offers 5.2 mA/cm² above the band gap of 2.58 eV, of which a film 500 nm thick on a mirror, with no reflection at its front, absorbs 3.4 by direct transitions. With only the radiative loss of a perfect absorber with that gap, a film's efficiency would be 7.1%.", "The remaining notes are on the crystal's structure and ground state.", "Another structure of this formula, one built by analogy with a form of GaS, in space group P6_3/mmc, lies 45 meV per atom below the crystal."]}, "run_times": {"this_property": ["HSE06 single point with band energies (8 atoms, 72 k-points, bands at 4 k-points): 9 s on 16 vCPUs (Intel Xeon).", "r²SCAN single point with independent-particle optics (8 atoms, 108 k-points, 53 bands, k·p interpolation between the k-points): 33 s on 4 vCPUs (Intel Xeon).", "r²SCAN single point with independent-particle optics (8 atoms, 108 k-points, 1 k-point for the optics, 15 empty bands): 9 s on 4 vCPUs (Intel Xeon).", "Together these used 5.2 vCPU-minutes."]}}